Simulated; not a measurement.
{"property": "adsorption energy", "adsorbate": "TiF4", "adsorbate_name": "titanium tetrafluoride", "adsorbate_formula": "F4Ti", "surface": "bare RuAl(110)", "series": ["Adsorption of compounds of Ti on bare RuAl(110), changing the ligands", "Adsorption of the compounds MF4 on bare RuAl(110), changing the central atom M", "Adsorption of TiF4 on bare silicides and aluminides, changing the compound"], "definition": "The energy of the slab with one adsorbate, less those of the relaxed clean slab and the free adsorbate, so that a negative one means binding. It has no zero-point, thermal or spin–orbit term.", "method": "Plane-wave PAW DFT, with a dipole correction and Gaussian smearing of 0.2 eV, extrapolated to none. r²SCAN+rVV10 relaxed the slabs at a cutoff of 570 eV with a shifted 2×2 mesh, and their energies are single points with a Γ-centred 3×3 mesh. rev-vdW-DF2 and vdW-DF2 each relaxed the lowest structure and its references again, with no search of its own (so a looser form may be lower in it) and with the slab scaled to its own lattice, at 510 eV (570 for vdW-DF2). The free adsorbate is in a box, at Γ with 0.01 eV of smearing. The DFT code's cutoffs are the middle of a smooth edge, and its single points have its search for lower electronic states. The slab's runs have no spin, though r²SCAN+rVV10 would lower the clean one's free energy at this smearing by 0.04 eV by making it magnetic, which is probably an artefact.", "slab": "The slab was cut from the bulk crystal, with 4 atomic layers. The lowest 2 are held at the bulk's places. Its cell has 32 Ru and 32 Al, and one adsorbate on one side, which is 1.00 per nm².", "search": "The learned potential PET-MAD with D3 and another learned potential proposed poses from 208 starts and 48 further moves. DFT took a few steps in 10 trials, and went on to relax 4. The search was for the whole molecule, and didn't look for its reactions, whose products may lie much lower. Starts were put in contact, so a barrier may lie between the gas and a structure here.", "known_errors": "Against 16 measured energies of NH₃ and small organic molecules on Cu, Ag, Au and Pt, r²SCAN+rVV10 failed our check. It missed them by 0.22 eV on average (31% of their mean), always binding too strongly, and changes between like cases by 0.22 eV (42%). The other methods' errors in the energies were 11% in rev-vdW-DF2, 34% in vdW-DF2 and 55% in RPBE (4 cases). None of those adsorbates had F or Ti. Against the RPA on its own structures, on Cu, Ru, Mo and TiN, r²SCAN+rVV10 bound molecules more strongly by 0.42 eV on average (44%, in 38 cases), and atoms and radicals by 0.45 eV (12%, in 17). rev-vdW-DF2 did so by 21% and 13%. In 70 random cases, two searches that were at least as thorough as this one differed by over 0.05 eV in five (by up to 1.2 eV, or about 50%), and in a sixth only one of them found a minimum with the molecule whole. So a lower structure is missed in a few per cent or more. In 25 cases, 1.3 to 2 times the area moved the energy by 0.02 eV on average (1%), and 0.19 at most. On ten metallic faces two more held layers moved CO's and O's energies by 0.06 eV on average (2%), and by 0.13 at most.", "adsorption_energy_eV": {"r²SCAN+rVV10": -1.65, "rev-vdW-DF2": -1.33, "vdW-DF2": -1.08}, "agreement": "The 3 functionals agree on the sign. They span 0.57 eV, or 35% of r²SCAN+rVV10's value.", "log10_of_the_desorption_rate_per_s": {"about": "Only an estimate, which takes the binding energy for the barrier. Its prefactor of 1e16 per second is assumed, and could be off by two or three powers of ten. Each 0.1 eV of error in the energy is about another, and r²SCAN+rVV10 mostly binds too strongly, so the true rate is probably higher, and may lie outside the range. A reaction may come first.", "150 °C": {"r²SCAN+rVV10": -4, "range_over_the_functionals": [-4, 3]}, "300 °C": {"r²SCAN+rVV10": 1, "range_over_the_functionals": [1, 7]}}, "in_r²SCAN+rVV10": {"geometry": {"about": "A bond here is a distance within 0.4 Å of the sum of two covalent radii, or 0.3 Å with H.", "binding": "Its Ti is bonded to 1 Ru of the surface; 2 of its F are each bonded to 1 Al of the surface; 1 of its F is bonded to 1 Ru of the surface.", "bonds_to_the_surface": {"adsorbate Ti (which had bonds to 4 F) to surface Ru": {"ang": [2.36], "bond_index_ICOBI": [1.09]}, "adsorbate F (which had bonds to 1 Ti) to surface Al": {"ang": [1.85, 1.85], "bond_index_ICOBI": [0.36, 0.36]}, "adsorbate F (which had bonds to 1 Ti) to surface Ru": {"ang": [2.18], "bond_index_ICOBI": [0.18]}}, "height_of_its_lowest_F_over_the_outermost_Al_and_Ru_ang": 1.98, "its_most_changed_bonds_free_and_adsorbed_ang": {"Ti–F": [[1.748, 2.018], [1.748, 2.017], [1.748, 1.899], [1.748, 1.773]]}, "largest_move_in_the_slab_but_for_H_ang": {"Al": 0.18}, "shortest_distance_to_its_periodic_images_ang": 7.42}, "parts_of_the_energy_eV": {"straining_the_slab": 0.31, "straining_the_adsorbate": 3.46, "joining_the_two_in_those_shapes": -5.42}, "rVV10's_term_within_the_whole_eV": -0.39, "bader_charges_e": {"net_on_the_adsorbate's_atoms": -1.01, "at_its_closest_bonds_before_and_after": {"adsorbate Ti (which had bonds to 4 F)": [2.42, 2.04], "surface Al": [1.72, 2.04], "adsorbate F (which had bonds to 1 Ti)": [-0.61, -0.86], "surface Ru": [-1.84, -1.97]}}, "dipole_of_the_free_adsorbate_debye": 0.0, "work_function_clean_and_covered_eV": [4.82, 5.39], "d_band_centre_of_the_clean_site_from_the_fermi_level_eV": {"Ru": -0.92}, "vibrations": {"about": "Harmonic and unscaled. The slab is fixed but for atoms bonded to the adsorbate (unless 6.5 or more times as heavy as their partner), so some modes are partly the slab's. The zero-point change is with all of it fixed. The adsorbed list has only modes with over 12% of their kinetic energy on the adsorbate. Modes against the surface are rough, and those under 100 cm⁻¹ aren't listed.", "free_per_cm": [801, 798, 798, 707, 214, 213, 213, 188, 188], "adsorbed_per_cm": [722, 515, 500, 469, 361, 355, 314, 291, 258, 254, 248, 213, 213, 203, 176, 175, 154, 145, 145, 130, 123, 112], "change_of_zero_point_energy_on_adsorption_eV": 0.01}, "other_relaxed_structures": [{"binding": "Its Ti is bonded to 1 Ru of the surface; 2 of its F are each bonded to 1 Al of the surface; 1 of its F is bonded to 1 Ru of the surface.", "closest_bonds": ["adsorbate Ti (which had bonds to 4 F) to surface Ru, 2.28 Å", "adsorbate F (which had bonds to 1 Ti) to surface Al, 1.83 Å"], "energy_from_the_same_zero_eV": -1.49}, {"binding": "Its Ti is bonded to 1 Ru of the surface; 2 of its F are each bonded to 1 Al of the surface.", "closest_bonds": ["adsorbate Ti (which had bonds to 4 F) to surface Ru, 2.32 Å", "adsorbate F (which had bonds to 1 Ti) to surface Al, 1.81 Å"], "energy_from_the_same_zero_eV": -1.42}, {"binding": "Its Ti is bonded to 1 Ru of the surface; 4 of its F are each bonded to 1 Al of the surface.", "closest_bonds": ["adsorbate Ti (which had bonds to 4 F) to surface Ru, 2.12 Å", "adsorbate F (which had bonds to 1 Ti) to surface Al, 1.90 Å"], "energy_from_the_same_zero_eV": -1.41}], "structure": {"about": "In Å, from the slab's nearest atom, with z along the outward normal.", "cell_ang": [[11.907, 0.0, 0.0], [-5.954, 8.42, 0.0], [0.0, 0.0, 23.0]], "adsorbate": ["Ti 0.54 2.16 1.89", "F 0.22 4.15 1.83", "F 0.22 0.17 1.83", "F -1.35 2.16 2.02", "F 1.79 2.16 3.15"], "nearest_atoms_of_the_slab": ["Al 0.00 0.00 0.00", "Al -0.01 4.31 0.00", "Ru -1.54 2.16 -0.15", "Ru 1.52 2.16 -0.26", "Ru 1.46 -2.12 -0.20", "Ru 1.45 6.45 -0.19", "Al 2.96 4.32 -0.15", "Al 2.97 0.01 -0.16", "Al -3.00 4.25 -0.18", "Al -3.01 0.08 -0.18", "Ru -1.51 6.38 -0.19", "Ru -1.52 -2.05 -0.19", "Ru -4.52 2.17 -0.18"]}}, "as_the_other_functionals_relaxed_it": {"rev-vdW-DF2": {"lattice_longer_by_percent": 0.5, "bond_from_its_Ti_to_Ru_ang": 2.38}, "vdW-DF2": {"lattice_longer_by_percent": 2.7, "bond_from_its_Ti_to_Ru_ang": 2.42}}, "orbital_levels_from_the_vacuum_eV": {"about": "An empty level within 1.2 eV of the vacuum is left out.", "r²SCAN+rVV10": {"free_adsorbate": {"highest_filled": -10.9, "lowest_empty": -3.96}}}, "runs_below": "They are those on the slab with its adsorbate, and any that ran out of memory. The references' had like inputs, and are left out with their warnings. The first steps were stopped after six on purpose, which the DFT code can call a failure.", "run_times": ["relaxations with a learned potential, and not DFT (69 atoms): 20 s on one shared H100.", "search for poses with the learned potential PET-MAD-S 1.6.0 and D3 (69 atoms): 531 s on 16 vCPUs (Intel Xeon).", "r²SCAN+rVV10 first steps from several poses in the DFT code, 3 runs (69 atoms): 381 to 437 s each on 8 vCPUs (AMD EPYC, Intel Xeon).", "r²SCAN+rVV10 relaxation (69 atoms): 89 s on 8 vCPUs (AMD EPYC).", "r²SCAN+rVV10 forces at displaced structures, for vibrations, in the DFT code (69 atoms): 1,843 s on 8 vCPUs (AMD EPYC).", "r²SCAN+rVV10 single point, 4 runs (69 atoms): 236 to 687 s each on 8 vCPUs (AMD EPYC, Intel Xeon).", "rev-vdW-DF2 relaxation (69 atoms): 100 s on 8 vCPUs (AMD EPYC).", "rev-vdW-DF2 single point (69 atoms): 40 s on 8 vCPUs (AMD EPYC).", "vdW-DF2 relaxation (69 atoms): 127 s on 8 vCPUs (Intel Xeon).", "vdW-DF2 single point (69 atoms): 62 s on 8 vCPUs (AMD EPYC)."]}